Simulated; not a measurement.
{"formula": "Sc2SnP", "space_group": "Cmcm", "property": "optical response and colour of a metal", "method": {"name": "r²SCAN", "program": "dft", "known_error": "In our tests on 21 metals, its reflectance near 633 nm missed the measured one by 4 percentage points in the median, but by 19 to 28 in copper, TiN and AuAl₂, and in an earlier test by 38 in VN."}, "notes": ["The spectrum is that of independent particles, without local fields or spin–orbit coupling. The free electrons' damping isn't calculated, but taken as 0.1 eV. The transitions between bands are smeared by 0.1 eV, and their lifetimes, which would smooth peaks and dips, are left out.", "A reflectance is a flat surface's at normal incidence, and the colour is that of its mirror reflection in daylight. They and ε are means over polarisations. The film is free-standing and has that mean ε, and the sunlight is AM1.5G. The sphere is far smaller than the wavelength, and a value for a range is a mean over photon energy.", "The lowest plasmon is taken as the first energy at which ε₁ rises through zero with an ε₂ under 2, or under 5 if that zero is sharp. The strongest peak of energy loss can lie far higher. Over 8 eV ε₁ often grazes zero, so the plasmon can be many eV wide, and another zero could have counted. Its energy hasn't been tested against measurement."], "caution": "The crystal's structure or ground state is in some doubt; see the notes after the results.", "structure": {"cell": {"a": 4.021, "b": 21.496, "c": 3.972}, "sites": [["Sc", "4c", 0, 0.0706, 0.25], ["Sc", "4c", 0, 0.308, 0.25], ["Sn", "4c", 0, 0.45, 0.25], ["P", "4c", 0, 0.1891, 0.25]], "relaxed_in": "r²SCAN", "starting_structure": "a guess, made by putting other elements into a known structure and scaling its cell"}, "values": {"unscreened_plasma_energy_of_free_electrons_eV": 2.95, "least_unscreened_plasma_energy_over_polarisations_eV": 2.36, "polarisation_of_plasmon_and_onset": "along c", "lowest_plasmon_eV": 15.91, "interband_onset_eV": null, "reflectance_percent": {"450 nm": 42, "550 nm": 45, "633 nm": 44, "650 nm": 43}, "permittivity_at_633_nm": {"ε1": 11, "ε2": 15}, "interband_ε2": {"0.5 eV": 26, "0.75 eV": 16, "1 eV": 11, "1.25 eV": 13, "1.5 eV": 12, "2 eV": 15, "3 eV": 14, "5 eV": 9.1}, "colour_CIELAB": {"L*": 73, "a*": -2, "b*": 3, "C*": 3}, "sunlight_absorbed_by_an_opaque_piece_percent": 56, "daylight_through_a_10_nm_film_percent": 28, "width_of_hyperbolic_range_eV": 0.0, "absorption_of_a_small_sphere_in_water_um2_per_um3": {"400 to 700 nm": 12, "700 to 1350 nm": 6.2}, "mean_interband_ε2_from_800_to_2500_nm": 15}, "ground_state": {"method": "r²SCAN", "program": "dft", "energy_above_hull_meV_per_atom": 77, "magnetic_order": "none"}, "notes_on_the_results": {"notes": ["The free electrons' plasma energy is 2.95 eV (2.5 along a, 2.4 along b and 3.7 along c). The plasmon is given for light polarised along c, where the crystal conducts best. That polarisation's ε₁ first rises through zero at 0.94 eV, but with an ε₂ of 11 that is too damped to count as a plasmon. The lowest zero that is sharp, or has little loss, is the plasmon at 15.91 eV.", "Up to 8 eV, the mean ε₂ of the transitions between bands has a local peak of 16 at 2.3 eV. For light polarised along c, the ε₂ of the transitions between bands is already over 1 at 0.3 eV, the lowest energy that is looked at, so no onset is given. A clear window, in which it stays under 1 just above the plasmon, is looked for only where the plasmon lies under 5 eV.", "At 633 nm, by axis, ε is 14 + 9.4i along a, 6.1 + 21i along b and 11 + 14i along c. Depending on the polarisation, it reflects 39% along a, 51% along b and 42% along c, a contrast of 12 points.", "Between 0.5 and 5 eV, a small sphere of it in water absorbs with its most prominent peak at 0.91 eV, where its cross-section for each volume is 6.6 μm² per μm³ and ε is −1.1 + 11i for the polarisation that absorbs most. By 5 eV that cross-section has risen further, to 52. The sphere's plasmon needs ε₁ near −3.5 and a small ε₂.", "From 4.30 eV to 5.33 eV, ε₁ is negative for one polarisation and positive for another, and that is the widest of several such stretches. But to count as hyperbolic it has to be larger in size than ε₂ in both, and no such range is 0.05 eV wide. Within that stretch it comes nearest at 4.46 eV, where ε is 0.38 + 9.0i along a, 1.0 + 11i along b and −0.94 + 10i along c.", "The remaining notes are on the crystal's structure and ground state.", "Another structure of this formula, one from Alexandria in space group R-3m, lies 46 meV per atom below the crystal."]}, "run_times": {"this_property": ["r²SCAN single point with independent-particle optics (8 atoms, 336 k-points, 84-point k-mesh for the optics, 112 bands, k·p interpolation between the k-points): 98 s on 4 vCPUs (Intel Xeon)."]}}